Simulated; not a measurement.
{"formula": "RhCu4Zn5", "space_group": "P4/mmm", "property": "orbital make-up of the electronic states", "method": {"name": "r²SCAN, with Löwdin's projections of the states", "program": "our DFT code", "known_error": "In our tests on 61 crystals, our DFT code and VASP agreed within 0.05 eV on a centre and 1 point on a share nine times in ten, but another choice of orbitals often changes a share by 10 to 60% of itself, and typically moves a centre by 0.1 eV, or by 0.3 for an early metal's d and 0.7 for a metal's p."}, "notes": ["Our DFT code projects the states on free atoms' orbitals, made orthogonal by Löwdin's method, and our own script averages over energy, so counts and shares are approximate.", "A shell's centre is the mean energy of the middle 80% of its filled states, over all its element's atoms, and its marks are the means around their 10% and 90% points. Its count includes its share of the bonds, so a formally empty shell has one too.", "In our tests against measurement (in arXiv:1505.05245 and arXiv:2007.11150), r²SCAN put the d states of Zn and Cd 1.6 to 3.2 eV too high.", "Energies are from the Fermi level, and states are counted down to −12 eV, or −17 for Zn 3d. A shell may have gaps between its marks, so its centre is a mean and needn't be a level. Weight in a distant band can pull a mark far out, and the centre too.", "Densities of states are of both spins, and are converged to about 5%, except beside narrow peaks and in dips. Those at the Fermi level are averaged over about 0.1 eV, so beside a steep edge they take in its tail."], "caution": "Some of these results are doubtful; see the notes after them.", "values": {"filled_shells": {"Rh 4d": {"electrons_per_atom": 8.8, "centre_eV": -2.38, "lower_mark_eV": -5.1, "upper_mark_eV": -1.0}, "Cu 3d": {"electrons_per_atom": 9.8, "centre_eV": -3.42, "lower_mark_eV": -4.6, "upper_mark_eV": -2.6}, "Zn 3d": {"electrons_per_atom": 10.0, "centre_eV": -7.62, "lower_mark_eV": -8.1, "upper_mark_eV": -6.9}}, "states_at_the_fermi_level_per_eV_per_atom": 0.26, "mean_states_per_eV_per_atom_in_ranges_from_the_fermi_level": {"−1.5 to 0 eV": 0.44, "−0.3 to 0 eV": 0.24, "0 to 0.3 eV": 0.27, "0 to 1.5 eV": 0.24}, "shares_at_the_fermi_level_percent": {"Rh 4d": 17, "Cu 3d": 11, "Zn 3d": 2, "the rest": 70}, "states_at_the_fermi_level_per_eV_per_atom_of_its_element": {"Rh 4d": 0.45, "Cu 3d": 0.068, "Zn 3d": 0.009}}, "structure": {"cell": {"a": 2.979, "c": 14.23}, "sites": [["Rh", "1a", 0, 0, 0], ["Cu", "2g", 0, 0, 0.2033], ["Cu", "2g", 0, 0, 0.4006], ["Zn", "1d", 0.5, 0.5, 0.5], ["Zn", "2h", 0.5, 0.5, 0.1035], ["Zn", "2h", 0.5, 0.5, 0.3029]], "relaxed_in": "r²SCAN", "starting_structure": "a calculated one from the Alexandria database"}, "ground_state": {"method": "r²SCAN", "program": "our DFT code", "energy_above_hull_meV_per_atom": 25, "magnetic_order": "none"}, "notes_on_the_results": {"notes": ["Within 1.5 eV of the Fermi level the density of states, per eV and atom and averaged over about 0.1 eV, is highest (0.81) at −1.40 eV. Within 1.5 eV of the Fermi level it is lowest (0.20) at the upper end of that range.", "The rest of the states lies in shells that aren't named, such as most elements' outer s, or in no orbital, as between the atoms. At the Fermi level it is so large that the named shells are a poor description. Most metals' empty p shells aren't projected on, so their neighbours' counts and shares take in part of that weight."]}, "run_times": {"this_property": ["Our DFT code, r²SCAN single point with density of states (10 atoms, 432 k-points, 2,420-point k-mesh for the density of states): 22 s on 16 vCPUs (AMD EPYC)."]}}